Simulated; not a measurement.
{"formula": "C11H7BF9N3", "space_group": "P2_1", "property": "electric field gradients and quadrupole couplings", "method": {"name": "r²SCAN+rVV10", "program": "dft", "known_error": "In our tests on 74 crystals, 83 quadrupole couplings of various elements lay typically 10% from the measured ones, and within 25% four times in five, though small ones can be far off."}, "notes": ["The gradients are for atoms at rest. Vzz is the tensor's principal value of largest size. A coupling is the size of eQVzz/h, for the isotope's tabulated quadrupole moment Q (Stone, IAEA, INDC(NDS)-0833, 2021). A site's number counts its element's sites in the structure's order.", "Our tests had no ²H, and no ¹⁴N in a molecule. Where water or a CH₃, NH₃ or NH₄ group turns, a measured coupling is an average, and can be far smaller.", "The remaining notes are on the crystal's structure and ground state.", "In a crystal of molecules, the gap in r²SCAN+rVV10 was typically 35 to 45% narrower than by G₀W₀ in our tests."], "caution": "Some of these results are doubtful; see the notes after them.", "structure": {"cell": {"a": 8.043, "b": 7.603, "c": 10.55, "beta": 101.12}, "sites": [["C", "2a", -0.0027, 0, 0.2287], ["C", "2a", 0.0153, 0.6609, 0.8343], ["C", "2a", 0.0527, 0.3109, 0.2297], ["C", "2a", 0.08, 0.9896, 0.3561], ["C", "2a", 0.1325, 0.3007, 0.3579], ["C", "2a", 0.1479, 0.1399, 0.4218], ["C", "2a", 0.3069, 0.0676, 0.7452], ["C", "2a", 0.3462, 0.0158, 0.883], ["C", "2a", 0.4, 0.1913, 0.5869], ["C", "2a", 0.4161, 0.6787, 0.1811], ["C", "2a", 0.4595, 0.5455, 0.0819], ["H", "2a", 0.2781, 0.0993, 0.9401], ["H", "2a", 0.2982, 0.65, 0.2131], ["H", "2a", 0.3109, 0.8797, 0.8961], ["H", "2a", 0.4145, 0.8151, 0.1487], ["H", "2a", 0.3943, 0.4219, 0.0913], ["H", "2a", 0.421, 0.5926, -0.0166], ["H", "2a", 0.4743, 0.255, 0.5257], ["B", "2a", 0.503, 0.6334, 0.7243], ["N", "2a", 0.182, 0.0496, 0.6472], ["N", "2a", 0.2436, 0.1284, 0.5481], ["N", "2a", 0.4399, 0.1558, 0.7117], ["F", "2a", 0.0419, 0.4638, 0.1673], ["F", "2a", 0.0678, 0.3566, 0.8343], ["F", "2a", 0.0929, 0.6713, 0.9573], ["F", "2a", 0.1004, 0.8336, 0.4138], ["F", "2a", 0.1978, 0.4452, 0.4186], ["F", "2a", 0.346, 0.5969, 0.7557], ["F", "2a", 0.3709, 0.1309, 0.1637], ["F", "2a", 0.4588, 0.0063, 0.3624], ["F", "2a", 0.5005, 0.7997, 0.6654]], "relaxed_in": "r²SCAN+rVV10", "starting_structure": "a measured one from the Crystallography Open Database"}, "values": {"sites": {"C1": {"Vzz_1e21_V_per_m2": 4.2, "asymmetry": 0.36}, "C2": {"Vzz_1e21_V_per_m2": 4.09, "asymmetry": 0.56}, "C3": {"Vzz_1e21_V_per_m2": 4.24, "asymmetry": 0.36}, "C4": {"Vzz_1e21_V_per_m2": 3.91, "asymmetry": 0.6}, "C5": {"Vzz_1e21_V_per_m2": 3.88, "asymmetry": 0.61}, "C6": {"Vzz_1e21_V_per_m2": 2.74, "asymmetry": 0.12}, "C7": {"Vzz_1e21_V_per_m2": -2.62, "asymmetry": 0.23}, "C8": {"Vzz_1e21_V_per_m2": 1.54, "asymmetry": 0.54}, "C9": {"Vzz_1e21_V_per_m2": -2.78, "asymmetry": 0.26}, "C10": {"Vzz_1e21_V_per_m2": 4.34, "asymmetry": 0.18}, "C11": {"Vzz_1e21_V_per_m2": 1.82, "asymmetry": 0.83}, "H1": {"Vzz_1e21_V_per_m2": 2.73, "asymmetry": 0.01, "isotope": "2H", "quadrupole_coupling_size_MHz": 0.189, "highest_NQR_line_MHz": 0.142}, "H2": {"Vzz_1e21_V_per_m2": 2.73, "asymmetry": 0.06, "isotope": "2H", "quadrupole_coupling_size_MHz": 0.189, "highest_NQR_line_MHz": 0.145}, "H3": {"Vzz_1e21_V_per_m2": 2.79, "asymmetry": 0.04, "isotope": "2H", "quadrupole_coupling_size_MHz": 0.193, "highest_NQR_line_MHz": 0.146}, "H4": {"Vzz_1e21_V_per_m2": 2.65, "asymmetry": 0.07, "isotope": "2H", "quadrupole_coupling_size_MHz": 0.183, "highest_NQR_line_MHz": 0.141}, "H5": {"Vzz_1e21_V_per_m2": 2.7, "asymmetry": 0.04, "isotope": "2H", "quadrupole_coupling_size_MHz": 0.187, "highest_NQR_line_MHz": 0.142}, "H6": {"Vzz_1e21_V_per_m2": 2.76, "asymmetry": 0.03, "isotope": "2H", "quadrupole_coupling_size_MHz": 0.191, "highest_NQR_line_MHz": 0.144}, "H7": {"Vzz_1e21_V_per_m2": 2.73, "asymmetry": 0.09, "isotope": "2H", "quadrupole_coupling_size_MHz": 0.189, "highest_NQR_line_MHz": 0.146}, "B": {"Vzz_1e21_V_per_m2": -0.109, "asymmetry": 0.79, "Vzz_axis": "towards a neighbouring F", "isotope": "11B", "quadrupole_coupling_size_MHz": 0.107, "highest_NQR_line_MHz": 0.059}, "N1": {"Vzz_1e21_V_per_m2": 9.13, "asymmetry": 0.97, "isotope": "14N", "quadrupole_coupling_size_MHz": 4.51, "highest_NQR_line_MHz": 4.49}, "N2": {"Vzz_1e21_V_per_m2": -7.14, "asymmetry": 0.45, "isotope": "14N", "quadrupole_coupling_size_MHz": 3.53, "highest_NQR_line_MHz": 3.05}, "N3": {"Vzz_1e21_V_per_m2": -3.95, "asymmetry": 0.3, "isotope": "14N", "quadrupole_coupling_size_MHz": 1.95, "highest_NQR_line_MHz": 1.61}, "F1": {"Vzz_1e21_V_per_m2": 29.1, "asymmetry": 0.12}, "F2": {"Vzz_1e21_V_per_m2": 29.3, "asymmetry": 0.12}, "F3": {"Vzz_1e21_V_per_m2": 28.9, "asymmetry": 0.16}, "F4": {"Vzz_1e21_V_per_m2": 29.0, "asymmetry": 0.17}, "F5": {"Vzz_1e21_V_per_m2": 29.0, "asymmetry": 0.13}, "F6": {"Vzz_1e21_V_per_m2": 14.1, "asymmetry": 0.05}, "F7": {"Vzz_1e21_V_per_m2": 14.1, "asymmetry": 0.06}, "F8": {"Vzz_1e21_V_per_m2": 14.2, "asymmetry": 0.04}, "F9": {"Vzz_1e21_V_per_m2": 14.0, "asymmetry": 0.06}}}, "ground_state": {"method": "r²SCAN+rVV10", "program": "dft", "energy_above_hull_meV_per_atom": 293, "magnetic_order": "none"}, "notes_on_the_results": {"notes": ["By Löwdin's projections, B's p orbital along the axis of Vzz holds 0.51 electrons, and the two across it 0.51 each on average. These counts move charge from anions to cations, so they compare only between sites with like neighbours, and to about 0.03 electron. In our tests an imbalance of under 0.2 electron followed the gradient poorly.", "Where the asymmetry is near 1, Vzz's sign and axis say little.", "The remaining notes are on the crystal's structure and ground state.", "Its volume ends 5% smaller than in the measured structure from which it began. The calculation leaves out thermal and zero-point expansion."]}, "run_times": {"this_property": ["r²SCAN+rVV10 single point with electric field gradients (62 atoms, 60 k-points): 27 s on 16 vCPUs (Intel Xeon).", "r²SCAN+rVV10 single point (62 atoms, 60 k-points): 47 s on 16 vCPUs (Intel Xeon).", "Together these used 20 vCPU-minutes."]}}